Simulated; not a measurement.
{"formula": "CsRb2Cu2Cl6", "space_group": "C2/m", "property": "magnetic ground state among collinear orders", "method": {"name": "r²SCAN+U+rVV10 (U = 3 eV on Cu)", "program": "dft", "known_error": "It can choose the wrong order, or give one to a crystal that really has none, and on three antiferromagnets of divalent Cu in our tests, r²SCAN with a U made the strongest coupling 1.3 to 1.9 times the measured one. Its competing phases and elements may have used any of our builds. Put on one zero, their energies agreed within 0.13 meV per atom in nine of ten, but about one magnetic run in fifty ended in another state."}, "notes": ["The moments are spins alone, and a site's is that within a sphere whose radius is about 0.4 of its atom's shortest bond.", "A label such as Cl1 counts that element's sites, in the structure's order."], "caution": "Some of these results are doubtful; see the notes after them.", "values": {"magnetic_order": "ferromagnetic", "kind_of_order_is_decided_in_this_method": false, "net_moment_μB_per_formula_unit": 1.0, "magnetisation_T": 0.033, "site_moments_μB": {"Cu": 0.32, "Cl1": 0.03, "Cl2": 0.05}, "spin_polarisation_at_fermi_level_percent": -100, "whole_band_gap_of_the_insulating_spin_eV": 4.57, "list_of_orders": [{"order": "parallel spins", "energy_meV_per_magnetic_atom": 0}, {"order": "spins opposed in none of the Cu–Cu pairs at 3.44 Å, all at 6.24 Å and none at 6.27 Å", "energy_meV_per_magnetic_atom": 0.0}, {"order": "spins opposed in none of the Cu–Cu pairs at 3.44 Å, none at 6.24 Å and all at 6.27 Å", "energy_meV_per_magnetic_atom": 0.1}, {"order": "spins opposed in none of the Cu–Cu pairs at 3.44 Å, all at 6.24 Å and all at 6.27 Å", "energy_meV_per_magnetic_atom": 0.1}, {"order": "spins opposed in all of the Cu–Cu pairs at 3.44 Å, none at 6.24 Å and none at 6.27 Å", "energy_meV_per_magnetic_atom": 2.9}]}, "structure": {"cell": {"a": 10.543, "b": 7.156, "c": 9.689, "beta": 106.77}, "sites": [["Cs", "2a", 0, 0, 0], ["Rb", "4i", 0.1863, 0, 0.6088], ["Cu", "4i", 0.4853, 0, 0.1721], ["Cl", "4i", 0.3274, 0, 0.9611], ["Cl", "8j", 0.0442, 0.2512, 0.3153]], "relaxed_in": "r²SCAN+U+rVV10 (U = 3 eV on Cu)", "starting_structure": "a calculated one from the Alexandria database"}, "ground_state": {"method": "r²SCAN+U+rVV10", "program": "dft", "energy_above_hull_meV_per_atom": 72}, "notes_on_the_results": {"notes": ["By their coarse meshes of k-points, the list's energies can be several meV off.", "The polarisation is averaged over about 0.1 eV, and is negative since it favours the minority spin.", "The crystal's relaxation moved far from the starting structure.", "The magnetic order is undecided, since the lowest states are too close to rank with confidence. One of them has opposed spins and no net moment, and the values are for another.", "This is the lowest state found from 18 collinear starts. The list's distances and energies, per Cu, are from rougher runs with fewer k-points, on the structure relaxed from parallel spins. With the full k-points, and relaxed only where that promised a gain, the best other state lies within 0.1 meV per Cu of it. The list leaves out further states, from +2.9 up.", "The electrons with a U may settle in several states, and this is the lowest that a search found in this cell.", "The ground state's Fermi level lies about 0.2 eV above a gap of about 0.6 eV, with 1 electron between them for every 11 atoms, and about 0.2 eV below a gap of about 3.5 eV, with 1 hole between them for every 11 atoms. It is a half-metal, with its gap in the majority spin.", "The crystal comes out as a metal with its U, which suits insulators: a U favours moments, and an order of charges or orbitals that would open a gap can be missed."]}}